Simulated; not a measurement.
{"formula": "BNH2Br2", "space_group": "Cmc2_1", "property": "Bader charges", "method": {"name": "r²SCAN+rVV10, with Bader's analysis of the density", "program": "our DFT code", "known_error": "In our tests on over 100 crystals, our DFT code's and VASP's mean charges of an element differed by 0.01 e in the median, and by about 0.3 e at most, in perchlorates, where our DFT code's match a calculation with all the electrons."}, "notes": ["A Bader charge is not an oxidation state: in a salt it's usually smaller, and in an alloy it also counts how the atoms share the space.", "Our own script averages the atoms' charges, and gives any maximum of the density on a bond between two like atoms of a non-metal or metalloid to those atoms.", "The remaining notes are on the crystal's structure and ground state.", "The gap in r²SCAN+rVV10 is typically 20 to 30% too narrow, by our tests."], "structure": {"cell": {"a": 12.804, "b": 6.608, "c": 4.668}, "sites": [["B", "4a", 0, 0.1144, 0], ["N", "4a", 0, 0.093, 0.3394], ["H", "8b", 0.0632, 0.1731, 0.4145], ["Br", "8b", 0.132, 0.2642, 0.8915]], "relaxed_in": "r²SCAN+rVV10", "starting_structure": "a calculated one from the Alexandria database"}, "values": {"mean_charges_e": {"B": 1.95, "N": -1.68, "H": 0.45, "Br": -0.59}, "mean_basin_volumes_Å3": {"B": 2.7, "N": 12.3, "H": 3.3, "Br": 38.6}}, "ground_state": {"method": "r²SCAN+rVV10", "program": "our DFT code", "energy_above_hull_meV_per_atom": 44, "magnetic_order": "none"}, "run_times": {"this_property": ["Our DFT code, r²SCAN+rVV10 single point with Bader charges (12 atoms, 192 k-points): 28 s on 4 vCPUs (Intel Xeon)."]}}